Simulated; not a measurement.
{"formula": "MoSe2", "space_group": "P6_3/mmc", "property": "thermal expansion", "method": {"name": "the quasi-harmonic approximation to first order (Grüneisen's relation), by finite displacements in r²SCAN+rVV10", "program": "The DFT code for the forces and stresses, with our own scripts for the phonons and their sums", "known_error": "In our test of r²SCAN+rVV10 on four simple layered crystals, none of them a halide, a metal or a magnet, the mean coefficient was up to 15% from the measured one, and an axis's up to a third."}, "notes": ["The phonons are frozen waves at the 4 distinct wavevectors of a superlattice 13.2 Å across, in supercells of up to 24 atoms, with the crystal pulled and pushed by up to 0.8%. The modes that bend and part the layers lie in a small part of the zone, so our own scripts interpolate the force constants to a dense mesh, leaving out the long-range field of any polar mode.", "The modes and the stiffness are kept as at 0 K, so above 300 K a real crystal's coefficient usually rises further than these do.", "The full quasi-harmonic approximation, which lets the crystal soften as it swells and here, as a simplification, takes each frequency as a straight line in the strain, tends to overshoot in insulators.", "The listed modes are at the volume of 0 K, and their Grüneisen parameters are for pressure from all sides. A single mode's is less sure than a group's, above all at a low frequency.", "Left out are defects, melting and other changes of phase, and any anharmonicity beyond the modes' shift with strain.", "A mean coefficient is over the directions, and at one temperature unless a range is named. The bulk moduli are Reuss's bound. Those at 0 and 300 K are the static lattice's at those temperatures' volumes, so they have only the softening that comes from swelling. The modes are grouped by frequency, and their Grüneisen parameters are weighted by heat capacity. Those, the thermal pressures and any compliances are at the volume of 0 K with zero-point motion, and the mean coefficient is the thermal pressure over three times the modulus there.", "Wavevectors q are in the reciprocal axes of the conventional cell.", "The remaining notes are on the crystal's structure and ground state.", "A real form can lie above another if it is made at high pressure or temperature. DFT can also misrank two forms, as r²SCAN puts rutile above anatase, and hcp Co above bcc."], "caution": "The crystal's structure or ground state is in some doubt; see the notes after the results.", "values": {"mean_linear_expansion_at_300_K_1e-6_per_K": 7.1, "expansion_by_axis_at_300_K_1e-6_per_K": {"a": 7.0, "b": 7.0, "c": 7.5}, "thermal_pressure_by_axis_at_300_K_MPa_per_K": {"a": 1.7, "b": 1.7, "c": 0.47}, "compliances_at_0_K_per_TPa": {"S11 + S12": 4.61, "S13": -1.78, "S33": 28.6}, "mean_linear_expansion_by_temperature_1e-6_per_K": {"100 K": 4.9, "200 K": 6.6, "300 K": 7.1, "400 K": 7.3, "500 K": 7.4, "700 K": 7.5, "1000 K": 7.6, "1300 K": 7.6}, "mean_linear_expansion_from_300_to_1000_K_1e-6_per_K": 7.5, "fully_quasi_harmonic_expansion_at_300_K_1e-6_per_K": 7.5, "mean_gruneisen_parameter_at_300_K": 0.39, "mean_frequency_by_third_of_the_modes_cm-1": {"lowest": 113, "middle": 202, "highest": 296}, "gruneisen_parameter_by_third_of_the_modes": {"lowest": 0.6, "middle": 0.3, "highest": 0.2}, "part_of_mean_expansion_by_third_of_the_modes_1e-6_per_K": {"lowest": 3.7, "middle": 2.0, "highest": 1.4}, "thermal_pressure_at_300_K_MPa_per_K": 0.7, "zero_point_swelling_percent_of_volume": 0.26, "volume_at_300_K_Å3_per_atom": 21.06, "density_at_300_K_g_per_cm3": 6.67, "static_bulk_modulus_GPa": 33, "bulk_modulus_at_0_K_GPa": 33, "bulk_modulus_at_300_K_GPa": 31, "heat_capacity_at_constant_pressure_at_300_K_J_per_K_mol_atoms": 22.9, "specific_heat_at_300_K_J_per_g_K": 0.27, "calculated_wavevectors": [{"at": "Γ", "modes_as_cm-1_and_gruneisen_parameter": [[18, 8.4], [18, 8.4], [38, 7.8], [168, 0.2], [168, 0.2], [169, 0.3], [169, 0.3], [244, 0.15], [247, 0.41], [286, 0.19], [286, 0.19], [287, 0.2], [287, 0.2], [353, 0.16], [355, 0.23]]}, {"at": "q = (1/4, 0, 0)", "modes_as_cm-1_and_gruneisen_parameter": [[66, 0.1], [74, 1.4], [80, 0.1], [83, 0.8], [129, 0.2], [132, 0.5], [176, 0.18], [178, 0.33], [198, 0.2], [203, 0.52], [223, 0.25], [224, 0.3], [286, 0.22], [286, 0.23], [293, 0.22], [294, 0.3], [325, 0.2], [326, 0.23]]}, {"at": "M", "modes_as_cm-1_and_gruneisen_parameter": [[108, 0.1], [112, 0.6], [131, 0.0], [137, 0.5], [163, 0.2], [163, 0.2], [183, 0.2], [185, 0.37], [202, 0.26], [206, 0.51], [221, 0.32], [222, 0.39], [281, 0.24], [281, 0.25], [293, 0.27], [294, 0.32], [295, 0.25], [295, 0.25]]}, {"at": "q = (1/4, 1/4, 0)", "modes_as_cm-1_and_gruneisen_parameter": [[123, 0.2], [125, 0.4], [130, 0.1], [135, 0.5], [147, 0.3], [147, 0.2], [195, 0.29], [196, 0.37], [202, 0.17], [208, 0.55], [212, 0.33], [212, 0.34], [280, 0.24], [282, 0.33], [294, 0.23], [294, 0.25], [296, 0.28], [296, 0.28]]}]}, "measured": ["Measured: bulk modulus 45.7 GPa.", "Measured: bulk modulus 45.7 GPa (2H, high-pressure X-ray diffraction).", "Measured: density 6.9 g/cm³ (2H).", "Measured: density 6.9 g/cm³.", "Measured: density 6.98 g/cm³ (2H).", "Measured: heat capacity 70.6 J/(mol K) (298.15 K).", "Measured: heat capacity 68.61 J/(mol K) (298.15 K, adiabatic calorimetry).", "Measured: heat capacity 70.6 J/(mol K), or 23.5 J/(K·mol of atoms) (298.15 K).", "Measured: linear thermal expansion coefficient 7.2 10⁻⁶/K (in the basal plane, 293 to 1073 K, X-ray diffraction)."], "structure": {"cell": {"a": 3.309, "c": 13.224}, "sites": [["Mo", "2b", 0, 0, 0.25], ["Se", "4f", "1/3", "2/3", 0.1248]], "relaxed_in": "r²SCAN+rVV10", "starting_structure": "a calculated one from the Materials Project"}, "ground_state": {"method": "r²SCAN+rVV10", "program": "dft", "energy_above_hull_meV_per_atom": 6, "magnetic_order": "none"}, "notes_on_the_results": {"notes": ["As a check, a set that samples the zone more coarsely (the 3 distinct wavevectors of a superlattice 9.9 Å across, in supercells of up to 18 atoms) gives a mean coefficient of 7.0 × 10⁻⁶/K and a mean Grüneisen parameter of 0.38. Along an axis the two sets' coefficients differ by up to 0.4 × 10⁻⁶/K.", "In the coarser set of wavevectors, the Grüneisen parameters of the groups of modes differ by up to 0.02, and their mean frequencies by up to 1%.", "Modes with a negative Grüneisen parameter cancel under 1% of what the rest adds to the mean coefficient. In the coarser set that share is 0%.", "In DFT the crystal has no imaginary mode at the wavevectors that were calculated for these numbers, at the volume that it has at rest. It is stable throughout the zone in the learned potentials PET-OMAD and PET-MAD, on structures that the potentials relaxed and DFT didn't.", "A separate calculation of its harmonic spectrum, by frozen waves, found no imaginary mode at its own wavevectors.", "The remaining notes are on the crystal's structure and ground state.", "The crystal lies 6 meV per atom above another structure of this formula, one from the Materials Project in space group R3m.", "At its size, the gap in r²SCAN+rVV10 is typically 20 to 40% too narrow, by our tests, and can be under half the real one."]}, "run_times": {"this_property": ["The learned potential PET-OMAD, relaxation, and quasi-harmonic phonons in supercells (6-atom unit cell): 70 s on 4 vCPUs (Intel Xeon).", "The learned potential PET-MAD, relaxation, and quasi-harmonic phonons in supercells (6-atom unit cell): 67 s on 4 vCPUs (AMD EPYC).", "The learned potential PET-OMat, relaxation (6 atoms): 8 s on 4 vCPUs (AMD EPYC).", "r²SCAN+rVV10 single point, 28 runs (6 atoms): from 7 s (300 k-points) to 35 s (200 k-points) on 4 vCPUs (AMD EPYC), summing to 9.2 min.", "r²SCAN+rVV10 single point, 80 runs: from 14 s (12 atoms, 96 k-points) to 82 s (18 atoms, 72 k-points) on 16 vCPUs, summing to 38 min.", "Together these used 11 vCPU-hours."]}}